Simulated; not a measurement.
{"formula": "ScZrPd6", "space_group": "P4/mmm", "property": "plasma frequency and Fermi velocity", "method": {"name": "r²SCAN", "program": "The DFT code and BoltzTraP2 26.3.1", "known_error": "In our tests on 28 metals, its plasma frequencies missed the measured ones by 13% in the median and were mostly too high, most of all in the magnets Fe and FeSn, at 1.7 and 2.6 times the measured."}, "notes": ["BoltzTraP2 interpolated the bands from 369 irreducible k-points. The sums over the Fermi surface are at 300 K, without spin–orbit coupling. The plasma frequency is Drude's, unscreened. All electrons are taken to have one mean free path λ, which isn't calculated. Correlations that make electrons heavier are left out."], "values": {"plasma_frequency_eV": 3.96, "rms_fermi_velocity_1e5_m_per_s": 6.92, "resistivity_times_mean_free_path_1e-16_ohm_m2": 23.3, "lowest_plasma_frequency_eV": 3.77, "highest_plasma_frequency_eV": 4.06, "resistivity_times_mean_free_path_along_best_axis_1e-16_ohm_m2": 21.9, "resistivity_times_mean_free_path_along_worst_axis_1e-16_ohm_m2": 26.7}, "structure": {"cell": {"a": 3.983, "c": 7.976}, "sites": [["Sc", "1a", 0, 0, 0], ["Zr", "1b", 0, 0, 0.5], ["Pd", "1c", 0.5, 0.5, 0], ["Pd", "1d", 0.5, 0.5, 0.5], ["Pd", "4i", 0, 0.5, 0.2506]], "relaxed_in": "r²SCAN", "starting_structure": "a calculated one from the Alexandria database"}, "ground_state": {"method": "r²SCAN", "program": "dft", "energy_above_hull_meV_per_atom": 0, "magnetic_order": "none"}, "notes_on_the_results": {"notes": ["The plasma frequency is 4.06 eV in the ab plane and 3.77 along c, with a root mean square of 3.96. On their own k-mesh, these sums have 0.20 states per eV and atom at the Fermi level.", "The resistivity times λ is 21.9 × 10⁻¹⁶ Ω m² in the ab plane and 26.7 along c, with a harmonic mean of 23.3."]}, "run_times": {"this_property": ["r²SCAN single point with band energies, 2 runs (8 atoms, 384 k-points): 15 s (bands at 65 k-points) and 17 s (bands at 165 k-points) on 4 vCPUs (AMD EPYC).", "r²SCAN single point with band energies, 3 runs (8 atoms, 384 k-points): from 10 s (bands at 369 k-points) to 15 s (bands at 320 k-points) on 16 vCPUs (AMD EPYC), summing to 38 s.", "BoltzTraP2, band interpolation and Boltzmann transport, 3 runs (8 atoms, 5 bands): from 8 s (65 irreducible k-points) to 10 s (369 irreducible k-points) on 4 vCPUs (Intel Xeon), summing to 27 s.", "Together these used 14 vCPU-minutes."]}}